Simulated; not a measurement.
{"property": "how strain changes a hop's barrier", "host": "monoclinic ZrO2", "formula": "ZrO2", "defect": "an interstitial H", "symbol": "H_i", "method": "Plane-wave PAW DFT, in a supercell of 144 sites with one k-point away from Γ, Gaussian smearing of 0.01 eV and no symmetry, at 0 K and without vibrations, dispersion or spin–orbit coupling. The starts are the lowest form and the highest saddle of the lowest path for long-range travel that a search with elastic bands had found in r²SCAN, without strain and with an older build. r²SCAN relaxed the atoms to 0.005 eV/Å without strain, and to 0.01 at each strain of the series. The saddle, to twice those forces, came from a minimum-mode search that tested its curvature and order once but not its ends, and was mostly followed by relaxations across that mode and our own Newton steps along it. HSE06 and PBEsol each moved the atoms again, without strain. Each method has its own lattice and elastic constants, and its cutoff's middle is 570 eV in r²SCAN, 510 eV in HSE06 and 510 eV in PBEsol. Each relaxed cell was searched for lower electronic states. A strained one starts from the unstrained structure and magnetic order, so another form may come lower under strain. Dipoles come from the stress less the perfect supercell's, averaged over the defect's own symmetry. Charged formation energies have Kumagai and Oba's correction, with r²SCAN's static permittivity and its slope in the strain. Their dipoles take the band edge's own slope, in place of the program's estimated offset. A barrier is a plain difference of energies.", "known_error": "This kind missed its check against measurements. The main methods missed five measured migration volumes, all small, by 93% of their mean size on average. Only one was in a host with a gap, germanium, where r²SCAN has the right sign but over twice the size. No saddle's anisotropy was checked. A migration volume can depend on the supercell's size, mostly in oxides and Ge. In r²SCAN a larger supercell changed 13 of 77 migration volumes by over 10% and 0.5 Å³, with a median of 19% among those. Ten of them were among the 32 in oxides, and two among the five in Ge.", "definitions": "Strain and stress are positive in tension. The conventional cell's a lies along x and its b in the plane of x and y, and tensors are listed as xx, yy, zz, yz, xz and xy. The elastic dipole is minus the formation energy's slope in the strain, with the atoms' chemical potentials fixed. The relaxation volume is that energy's slope in the pressure, where 1 Å³ is 6.24 meV/GPa. It's the crystal's change of volume at a fixed number of sites. An atom's listed neighbours are only its nearest, and may leave out bonds that are over about a tenth longer. A charged defect's values depend on where its electrons go, and have the Fermi level tied to the valence band's top unless they name the conduction band. Where a strain splits either edge, dipoles and slopes take its mean. The barrier is the saddle's energy over the lowest form's, which needn't lie beside it, and leaves out the defect's formation. The migration dipole is the saddle's less the mean over the lowest form's orientations, and a positive migration volume means that pressure raises the barrier. Under biaxial strain the crystal is a film on the named plane with a free face, and under uniaxial stress a bar along the named direction with free sides, both by linear elasticity.", "notes": ["Another form lay within 0.15 eV of the lowest, and could fall below it under strain.", "This charge needn't be the stable one at a given Fermi level.", "Without strain, one such path runs only within one plane, or any equivalent one, and the search found none as low that spreads further."], "host_crystal": {"space_group": "P2_1/c", "a_b_c_Å": {"r²SCAN": [5.153, 5.225, 5.33], "HSE06": [5.15, 5.197, 5.323], "PBEsol": [5.128, 5.211, 5.296]}, "β_in_r²SCAN_degrees": 99.4, "volume_per_atom_Å3": {"r²SCAN": 11.8, "HSE06": 11.71, "PBEsol": 11.63}, "bulk_modulus_GPa": {"r²SCAN": 176, "HSE06": 203, "PBEsol": 170}, "elastic_constants_in_r²SCAN_GPa": {"C11": 320, "C12": 175, "C13": 88, "C15": 48, "C22": 399, "C23": 166, "C25": -6, "C33": 248, "C35": 9, "C44": 86, "C46": -10, "C55": 89, "C66": 130}, "band_gap_eV": {"r²SCAN": 4.15, "HSE06": 5.3, "PBEsol": 3.59}, "gap_under_pressure_meV_per_GPa": {"r²SCAN": 0.8, "HSE06": -3.6, "PBEsol": 6.0}}, "lowest_form": {"charge": 1, "net_spin_μB": 0, "structure_in_r²SCAN": {"point_group_within_0.1_Å": "1", "in_words": "One H lies between the sites, with 1 O at 0.98 Å.", "nearest_atoms_Å": ["H 0.00 0.00 0.00", "O 0.38 0.77 -0.47"]}, "Bader_charges_and_volumes_in_r²SCAN": "H +0.59 e and 1.7 Å³; the perfect host's O -1.34 e and 12.7 Å³; the perfect host's Zr +2.69 e and 10.0 Å³", "elastic_dipole_eV": {"r²SCAN": [-0.9, 4.0, -0.2, 0.8, 0.7, -2.5], "HSE06": [-0.1, 4.1, 1.6, 0.9, 0.4, -2.5], "PBEsol": [-1.3, 3.4, -0.7, 0.8, 0.8, -2.2]}, "relaxation_volume_Å3": {"r²SCAN": -0.5, "HSE06": 0.9, "PBEsol": -1.1}, "relaxation_volume_with_the_Fermi_level_at_the_conduction_band_Å3": {"r²SCAN": -0.4, "HSE06": 0.3, "PBEsol": -0.1}}, "saddle": {"charge": 1, "net_spin_μB": 0, "structure_in_r²SCAN": {"point_group_within_0.1_Å": "1", "in_words": "One H lies between the sites, with 1 O at 0.98 Å.", "nearest_atoms_Å": ["H 0.00 0.00 0.00", "O -0.44 0.34 -0.80"]}, "Bader_charges_and_volumes_in_r²SCAN": "H +0.59 e and 1.3 Å³", "elastic_dipole_eV": {"r²SCAN": [-0.5, 5.8, 2.3, -1.2, -0.2, 4.9], "HSE06": [0.2, 5.6, 3.8, -1.2, -0.4, 5.0], "PBEsol": [-1.1, 5.6, 1.4, -1.0, -0.1, 4.6]}, "relaxation_volume_Å3": {"r²SCAN": 1.1, "HSE06": 2.1, "PBEsol": 0.4}, "relaxation_volume_with_the_Fermi_level_at_the_conduction_band_Å3": {"r²SCAN": 1.2, "HSE06": 1.5, "PBEsol": 1.4}}, "hop": {"largest_moves_between_its_ends": "H by (1.2, -1.8, -0.8) Å", "barrier_eV": {"r²SCAN": 0.48, "HSE06": 0.48, "PBEsol": 0.46}, "migration_dipole_eV": {"r²SCAN": [0.4, 1.8, 2.4, -1.2, -0.9, 4.9], "HSE06": [0.3, 1.5, 2.3, -1.2, -0.8, 5.0], "PBEsol": [0.2, 2.1, 2.1, -1.0, -0.9, 4.6]}, "migration_volume_Å3": {"r²SCAN": 1.6, "HSE06": 1.2, "PBEsol": 1.5}, "slopes_of_the_barrier": {"meV_per_%_of_biaxial_strain": {"(0 0 1)": {"r²SCAN": -1, "HSE06": 0, "PBEsol": -6}}, "meV_per_%_of_strain_under_uniaxial_stress": {"[1 0 0]": {"r²SCAN": 0, "HSE06": 2, "PBEsol": 3}}}, "classical_rates_with_an_assumed_prefactor_of_1e13_per_s": {"at_400_°C": {"log10_of_hops_per_s": {"r²SCAN": 9.4, "HSE06": 9.4, "PBEsol": 9.5}, "factor_at_1_GPa_of_pressure": {"r²SCAN": 0.84, "HSE06": 0.88, "PBEsol": 0.85}, "range_of_the_methods_in_decades": 0.2}}}, "agreement_of_the_methods": "Each of the defect's volumes and slopes has 3 methods. Of the 4 that aren't close to zero, they differ on the sign of 1 (the volume of the lowest form), and their range is a median 54% of the largest size.", "series_in_r²SCAN": {"hydrostatic_pressure": {"volume_change_%": [-1.5, 0.0, 1.5], "pressure_GPa": [2.44, 0.0, -2.84], "lowest_form": {"mean_distance_from_H_to_its_1_nearest_O_Å": [0.974, 0.976, 0.977]}, "saddle": {"mean_distance_from_H_to_its_1_nearest_O_Å": [0.98, 0.98, 0.981]}, "barrier_eV": [0.509, 0.484, 0.458]}, "biaxial_strain_on_(0 0 1)": {"strain_%": [-2.0, -1.0, 0.0, 1.0, 2.0], "stress_GPa": [-7.99, -4.03, 0.0, 3.92, 7.67], "volume_change_per_unit_strain": 0.99, "lowest_form": {"mean_distance_from_H_to_its_1_nearest_O_Å": [0.979, 0.977, 0.976, 0.975, 0.975]}, "saddle": {"mean_distance_from_H_to_its_1_nearest_O_Å": [0.985, 0.983, 0.98, 0.979, 0.977]}, "barrier_eV": [0.461, 0.481, 0.484, 0.48, 0.473]}, "uniaxial_stress_along_[1 0 0]": {"strain_%": [-1.0, 0.0, 1.0], "stress_GPa": [-2.08, 0.0, 2.22], "volume_change_per_unit_strain": 0.52, "lowest_form": {"mean_distance_from_H_to_its_1_nearest_O_Å": [0.975, 0.976, 0.977]}, "saddle": {"mean_distance_from_H_to_its_1_nearest_O_Å": [0.981, 0.98, 0.979]}, "barrier_eV": [0.483, 0.484, 0.483]}}, "run_times": ["r²SCAN relaxation and search for lower states of the perfect supercell, in the DFT code (144 atoms): 147 s on 8 vCPUs (AMD EPYC).", "r²SCAN relaxation and search for lower states, in the DFT code (145 atoms): 129 s on 8 vCPUs (AMD EPYC).", "r²SCAN relaxations and searches for lower states under strain of the perfect supercell, in the DFT code, 3 runs (144 atoms): 333 to 593 s each on 8 vCPUs (AMD EPYC).", "r²SCAN relaxations and searches for lower states under strain, in the DFT code (145 atoms): 1,300 s on 8 vCPUs (AMD EPYC).", "r²SCAN saddle search and search for lower states, in the DFT code (145 atoms): 593 s on 8 vCPUs (AMD EPYC).", "r²SCAN saddle searches and searches for lower states under strain, in the DFT code (145 atoms): 1,471 s on 8 vCPUs (AMD EPYC).", "HSE06 relaxation and search for lower states of the perfect supercell, in the DFT code (144 atoms): 37 s on one H200.", "HSE06 relaxation and search for lower states, in the DFT code (145 atoms): 35 s on one H200.", "HSE06 saddle search and search for lower states, in the DFT code (145 atoms): 35 s on one H100.", "PBEsol relaxation and search for lower states of the perfect supercell, in the DFT code (144 atoms): 89 s on 8 vCPUs (AMD EPYC).", "PBEsol relaxation and search for lower states, in the DFT code (145 atoms): 78 s on 8 vCPUs (AMD EPYC).", "PBEsol saddle search and search for lower states, in the DFT code (145 atoms): 82 s on 8 vCPUs (AMD EPYC)."]}